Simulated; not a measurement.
{"title": "Ligand exchange on a hydrogen-ended face, on Si₀.₅Ge₀.₅(100)-(2×1), with one H on each dimer atom: SiH₂(NEt₂)₂ binds at Si–H and loses NEt₂ as HNEt₂", "sort": "ligand exchange on a hydrogen-ended face", "process": "Steps of this sort occur in a precursor's half-cycle of atomic layer deposition. These molecules and this surface are one of many combinations that were calculated for comparison, and need not be a working process.", "equation": "Si–H* + SiH₂(NEt₂)₂ → Si–SiH₂(NEt₂)* + HNEt₂", "notation": "A star marks what is bound to the surface. NEt₂ is diethylamido.", "surface": "Si₀.₅Ge₀.₅(100)-(2×1), with one H on each dimer atom", "molecules": ["SiH₂(NEt₂)₂, bis(diethylamino)silane (BDEAS)", "HNEt₂, diethylamine"], "series": [{"series": "on several surfaces: SiH₂(NEt₂)₂ binds at X–H and loses NEt₂ as HNEt₂", "what_changes": "the surface", "here": "Si₀.₅Ge₀.₅(100)-(2×1), with one H on each dimer atom"}, {"series": "on Si₀.₅Ge₀.₅(100)-(2×1), with one H on each dimer atom: SiH₂L₂ binds at Si–H and loses L as HL", "what_changes": "the ligand L", "here": "NEt₂"}], "method": {"slab": "The slab was cut from the bulk crystal, with 7 atomic layers and an H-capped back. The lowest 2 layers and their H are held. The cell has r²SCAN+rVV10's own lattice constants. The alloy is one random arrangement, with each layer half Ge and every dimer Si–Ge, whereas Ge gathers at a real face. For this record DFT relaxed all but the 32 held atoms of the slab's 80 (Ge₂₈Si₂₈H₂₄), in a periodic cell of 11.07 by 11.07 Å at 90° (1.22 nm²) that is 30 Å high.", "dft": "Plane-wave PAW DFT in our DFT code, with a cutoff of 510 eV (around which the plane waves fade out), a 2×2 mesh of k-points shifted from Γ by 0.5 and 0.5 of a step, Gaussian smearing of 0.01 eV and a dipole correction. Each gas is one molecule in a box, at the same cutoff. Structures were converged on r²SCAN+rVV10's own forces, to 0.03 eV/Å unless a doubt says otherwise, by our optimiser, in which a learned potential only chooses the next point. Each energy is then a single point with a search for lower electronic states, magnetic ones included. The values in HSE06-D3(BJ), rev-vdW-DF2, RPBE and ωB97M-V are such single points on r²SCAN+rVV10's structures, and not those methods' own minima or saddles. RPBE has no dispersion term, so can put a state that dispersion binds, as it does a large adsorbed molecule, far too high.", "search": "Paths were searched with the potential PET-MAD (PET-MAD-S 1.6, learned from r²SCAN without spin), with D3(BJ) added. From 6 choices of reacting atoms it relaxed 224 poses with the bonds half made, tried to climb from 34 of them to saddles, and drove the bonds from 20 other starts, and found 47 paths, repeats included. The choices were of these sorts: at a SiH bonded to three Ge, with that group's own hydrogen; at a SiH bonded to two Ge and one Si, with that group's own hydrogen; at a SiH bonded to one Ge and two Si, with that group's own hydrogen. A second learned potential made 167 further searches for saddles and relaxed 200 poses of the adsorbed gas. 2 of the lowest paths were then tried in DFT. The record gives one that runs downhill from the gas if there is one, and otherwise the lowest, preferring those without side reactions. Each saddle has a negative curvature in DFT, and was followed down on both sides. A lower path, or another reaction altogether, may exist. Any barrier between the gas and the path's start wasn't searched for in DFT.", "zero_point_terms": "They are harmonic, from the vibrations of 17 atoms at and around the reacting bonds, with all the others held. Each is for r²SCAN+rVV10's own states, and needn't suit a method whose value is between others. None is given for a value whose free molecule isn't wholly among those atoms.", "warnings": "The optimiser's points go through the program's interface for dynamics, which can warn of a trajectory's energy whenever the search jumps to an unrelated structure. A real change of electronic state at a given structure shows against its single point, and is then listed as a doubt."}, "known_errors": ["This sort of step hasn't been checked against measurements. Where 17 of our saddles' energies from the gas were set against experiments, mostly for small molecules on silicon and metals, r²SCAN+rVV10 was off by 0.38 eV on average (70% of their mean size), and too low in 16. On the same structures the error was 0.30 eV (55%) in rev-vdW-DF2, 0.28 eV (51%) in RPBE.", "In 97 random steps of this kind, searched with one potential, a second search with twice the tries found a path more than 0.1 eV lower, or one with no barrier, in 16, where barriers averaged 0.9 eV. Three slower ones hadn't ended, and neither search can find a mechanism that wasn't among its routes.", "On our structures, mostly of non-metals, VASP's single points repeated 133 of r²SCAN+rVV10's barriers to 0.008 eV on average (1% of their mean size), and 159 reaction energies to 0.012 eV (1%). A finer k-mesh moved such values by under 0.01 eV on average (under 1%), and by 0.17 eV at most.", "Energies are electronic ones, extrapolated to no smearing, with no zero-point, thermal or entropy terms and no spin–orbit coupling. They hold for this slab and coverage, and the slab's size wasn't varied for this case."], "doubts": ["Some of these results are doubtful; see the notes after them."], "reacting_bonds": {"site_and_mechanism": "at a SiH bonded to three Ge, with that group's own hydrogen", "bonds_to_form": ["H77–N86", "Si81–Si53"], "bonds_to_break": ["Si53–H77"], "bonds_free_to_break_or_stay": ["Si81–N86"]}, "outcome": "One saddle was found on the path.", "values": [{"quantity": "barrier, for a part of the step", "definition": "The energy of the saddle less that of the adsorbed complex. The path itself starts 0.06 eV above the latter, and no barrier between those two was calculated.", "eV": {"r²SCAN+rVV10": 1.0, "HSE06-D3(BJ)": 0.92, "rev-vdW-DF2": 0.93, "RPBE": 0.97, "ωB97M-V": 1.16}, "agreement": "The slab's 4 methods with dispersion span 0.24 eV, or 24% of r²SCAN+rVV10's value.", "zero_point_term_to_add_eV": {"r²SCAN+rVV10": 0.12}}, {"quantity": "saddle's energy from the gas, for a part of the step", "definition": "The energy of the saddle less that of the reactants apart. It's negative where the saddle lies below the gas's level.", "eV": {"r²SCAN+rVV10": 0.37, "HSE06-D3(BJ)": 0.1, "rev-vdW-DF2": 0.32, "RPBE": 1.47, "ωB97M-V": 0.36}, "agreement": "The slab's 4 methods with dispersion agree on the sign, and span 0.27 eV, or 73% of r²SCAN+rVV10's value. RPBE, without dispersion, has the same sign as r²SCAN+rVV10."}, {"quantity": "reverse barrier, for a part of the step", "definition": "The energy of the saddle less that of the path's end.", "eV": {"r²SCAN+rVV10": 0.42, "HSE06-D3(BJ)": 0.37, "rev-vdW-DF2": 0.36, "RPBE": 0.28, "ωB97M-V": 0.36}, "agreement": "The slab's 4 methods with dispersion span 0.06 eV, or 14% of r²SCAN+rVV10's value.", "zero_point_term_to_add_eV": {"r²SCAN+rVV10": -0.04}}, {"quantity": "largest rise", "definition": "Each method's own largest rise from one state to a later one, between the reactants and the products, among the states that it calculated. In r²SCAN+rVV10 it's from the adsorbed complex to the saddle.", "eV": {"r²SCAN+rVV10": 1.0, "HSE06-D3(BJ)": 0.92, "rev-vdW-DF2": 0.93, "RPBE": 1.47, "ωB97M-V": 1.16}, "agreement": "The slab's 4 methods with dispersion span 0.24 eV, or 24% of r²SCAN+rVV10's value.", "zero_point_term_to_add_eV": {"r²SCAN+rVV10": 0.12}}, {"quantity": "adsorption energy", "definition": "The energy of the adsorbed complex less that of the reactants apart. It's negative where the gas binds, before it reacts. Only places near the reacting sites were searched.", "eV": {"r²SCAN+rVV10": -0.62, "HSE06-D3(BJ)": -0.82, "rev-vdW-DF2": -0.61, "RPBE": 0.49, "ωB97M-V": -0.8}, "agreement": "The slab's 4 methods with dispersion agree on the sign, and span 0.21 eV, or 34% of r²SCAN+rVV10's value. RPBE, without dispersion, has the opposite sign to r²SCAN+rVV10."}, {"quantity": "reaction energy", "definition": "The energy of the products apart less that of the reactants apart. It's negative where the step releases energy. The surface after was relaxed from this path's end, and may not be in its lowest form.", "eV": {"r²SCAN+rVV10": 0.06, "HSE06-D3(BJ)": -0.18, "rev-vdW-DF2": 0.01, "RPBE": 0.27, "ωB97M-V": 0.09}, "agreement": "The slab's 4 methods with dispersion disagree on the sign, and span 0.27 eV. RPBE, without dispersion, has the same sign as r²SCAN+rVV10."}, {"quantity": "reaction energy before anything leaves", "definition": "The energy of the path's end less that of the reactants apart.", "eV": {"r²SCAN+rVV10": -0.05, "HSE06-D3(BJ)": -0.28, "rev-vdW-DF2": -0.04, "RPBE": 1.19, "ωB97M-V": 0.0}, "agreement": "The slab's 4 methods with dispersion span 0.28 eV. RPBE, without dispersion, has the opposite sign to r²SCAN+rVV10."}, {"quantity": "desorption energy of what leaves", "definition": "The energy of the products apart less that of the path's end. It includes the surface's relaxation afterwards, and no barrier to it was searched for.", "eV": {"r²SCAN+rVV10": 0.1, "HSE06-D3(BJ)": 0.09, "rev-vdW-DF2": 0.05, "RPBE": -0.92, "ωB97M-V": 0.09}, "agreement": "The slab's 4 methods with dispersion agree on the sign, and span 0.05 eV. RPBE, without dispersion, has the opposite sign to r²SCAN+rVV10."}], "notes": ["Where two minima follow each other on the path, the saddle between them wasn't located. They can differ in conformation or in bonding.", "A separate search over sites and conformers found no product of this equation alone that lies more than 0.05 eV below this path's.", "No rate is given, since the barrier or the vibrations that were calculated don't support one."], "states": {"about": "All of these are r²SCAN+rVV10's, unless a key names another method. An atom's number is its place in the cell, and a bonded neighbour is any atom within about 1.3 times the sum of the covalent radii, which at a saddle can be a mere contact. Energies count from the surface before the step, with any arriving gas far away. An imaginary wavenumber is from DFT's curvature along a direction that the optimiser's model gave, so its size is a lower limit. Stiff vibrations are the harmonic ones above 1300 cm⁻¹, of the atoms around the reacting bonds alone. Bader's charges are left out where their basins were doubtful, and on a slab with covalent bonds between like atoms, where their signs can mislead. Löwdin's are on another scale, and are too positive by the electrons that their orbitals miss, as their mean shows. A slab's gap and edges are those of the whole thin slab at its k-points, surface states and underside included, so they aren't the material's own. Those points omit Γ, so they can overstate even the slab's gap, and serve only to compare states. Where a molecule has no bound empty level, its LUMO is a state of its box. The dipole is the whole cell's, and is positive where its positive end is on top.", "in_order": [{"state": "the surface before the step", "is": "a minimum", "lengths_Å": {"Si53–H77": 1.49}, "stiff_vibrations_per_cm": [2062, 2160], "bonded_neighbours_Å": {"Si53": "H77 1.49, Ge46 2.38, Ge45 2.39, Ge50 2.44", "H77": "Si53 1.49"}, "loewdin_charges_e": {"Si53": 0.23, "H77": -0.05, "mean of all atoms": 0.03}, "gap_eV": {"r²SCAN+rVV10": 1.68, "HSE06-D3(BJ)": 2.07}, "band_edges_from_the_vacuum_eV": {"r²SCAN+rVV10": {"highest_filled": -5.06, "lowest_empty": -3.38}, "HSE06-D3(BJ)": {"highest_filled": -5.27, "lowest_empty": -3.2}}, "dipole_e_Å": 0.01}, {"state": "the arriving gas", "is": "a molecule of SiC₈H₂₂N₂", "lengths_Å": {"Si81–N86": 1.71}, "bonded_neighbours_Å": {"Si81": "H82 1.49, H83 1.49, N86 1.71, N101 1.71", "N86": "C87 1.45, C85 1.46, Si81 1.71"}, "loewdin_charges_e": {"Si81": 1.07, "N86": -0.5, "mean of all atoms": 0.04}, "homo_lumo_gap_eV": {"r²SCAN+rVV10": 4.79, "HSE06-D3(BJ)": 5.14}}, {"state": "the adsorbed complex", "is": "a minimum off the path, the lowest that was found with the gas whole, which may lie at another site", "energy_eV": -0.62, "lengths_Å": {"Si81–N86": 1.71, "Si81–H80": 2.78, "Si81–Ge56": 3.89}, "bonded_neighbours_Å": {"Ge56": "H80 1.54, Si48 2.40, Si51 2.44, Ge41 2.45", "H80": "Ge56 1.54", "Si81": "H83 1.49, H82 1.49, N86 1.71, N101 1.72", "N86": "C87 1.46, C85 1.46, Si81 1.71"}, "loewdin_charges_e": {"Ge56": 0.05, "H80": -0.03, "Si81": 1.06, "N86": -0.49, "mean of all atoms": 0.03}, "gap_eV": {"r²SCAN+rVV10": 1.67, "HSE06-D3(BJ)": 2.07}, "dipole_e_Å": 0.25}, {"state": "the path's start", "is": "a minimum", "energy_eV": -0.57, "lengths_Å": {"H77–N86": 2.69, "Si81–Si53": 4.25, "Si53–H77": 1.49, "Si81–N86": 1.71}}, {"state": "intermediate 1", "is": "a minimum", "energy_eV": 0.22, "lengths_Å": {"H77–N86": 1.14, "Si81–Si53": 3.82, "Si53–H77": 2.06, "Si81–N86": 1.84}}, {"state": "the saddle", "is": "a saddle", "energy_eV": 0.37, "lengths_Å": {"H77–N86": 1.03, "Si81–Si53": 2.94, "Si53–H77": 2.51, "Si81–N86": 1.92}, "angles_deg": {"Si53–H77–N86": 128, "Si81–N86–H77": 97, "H77–Si53–Si81": 49, "N86–Si81–Si53": 81}, "imaginary_wavenumber_per_cm": 40, "bonded_neighbours_Å": {"Si53": "Ge46 2.41, Ge45 2.42, Ge50 2.47", "H77": "N86 1.03", "Si81": "H82 1.48, H83 1.48, N101 1.73, N86 1.92", "N86": "H77 1.03, C87 1.49, C85 1.50, Si81 1.92"}, "loewdin_charges_e": {"Si53": -0.2, "H77": 0.32, "Si81": 0.94, "N86": -0.32, "mean of all atoms": 0.03}, "gap_eV": {"r²SCAN+rVV10": 1.61, "HSE06-D3(BJ)": 2.0}, "dipole_e_Å": 1.11}, {"state": "the path's end", "is": "a minimum", "energy_eV": -0.05, "lengths_Å": {"H77–N86": 1.02, "Si81–Si53": 2.43, "Si53–H77": 3.41, "Si81–N86": 2.06}, "bonded_neighbours_Å": {"Si53": "Ge46 2.40, Ge45 2.42, Ge50 2.45, Si81 2.43", "H77": "N86 1.02", "Si81": "H82 1.52, H83 1.53, N101 1.74, N86 2.06, Si53 2.43", "N86": "H77 1.02, C87 1.48, C85 1.49, Si81 2.06"}, "loewdin_charges_e": {"Si53": 0.03, "H77": 0.31, "Si81": 0.77, "N86": -0.31, "mean of all atoms": 0.03}, "gap_eV": {"r²SCAN+rVV10": 1.67, "HSE06-D3(BJ)": 2.06}, "dipole_e_Å": 0.58}, {"state": "the surface after the step", "is": "a minimum", "lengths_Å": {"Si81–Si53": 2.36}, "stiff_vibrations_per_cm": [2046, 2149, 2190], "bonded_neighbours_Å": {"Si53": "Si81 2.36, Ge46 2.39, Ge45 2.40, Ge50 2.45", "Si81": "H83 1.49, H82 1.49, N101 1.71, Si53 2.36"}, "loewdin_charges_e": {"Si53": 0.04, "Si81": 0.72, "mean of all atoms": 0.03}, "gap_eV": {"r²SCAN+rVV10": 1.67, "HSE06-D3(BJ)": 2.07}, "band_edges_from_the_vacuum_eV": {"r²SCAN+rVV10": {"highest_filled": -4.75, "lowest_empty": -3.08}, "HSE06-D3(BJ)": {"highest_filled": -4.98, "lowest_empty": -2.92}}, "dipole_e_Å": 0.22}, {"state": "the leaving gas", "is": "a molecule of C₄H₁₁N", "lengths_Å": {"H77–N86": 1.02}, "bonded_neighbours_Å": {"H77": "N86 1.02", "N86": "H77 1.02, C87 1.45, C85 1.45"}, "loewdin_charges_e": {"H77": 0.29, "N86": -0.42, "mean of all atoms": 0.04}, "homo_lumo_gap_eV": {"r²SCAN+rVV10": 5.15, "HSE06-D3(BJ)": 5.58}}]}, "structures": {"about": "Positions in Å of the reacting groups and the atoms that hold them, with the vacuum along +z. The slab is periodic in its plane, so two bonded atoms may be printed a cell apart. The minima and saddles are r²SCAN+rVV10's.", "the path's start": "Ge45 9.64 4.24 13.85; Ge46 12.35 6.99 13.93; Ge50 8.79 7.79 15.11; Si53 10.52 6.06 15.13; H77 10.82 5.68 16.54; Si81 12.85 4.98 18.51; H82 13.23 5.05 17.07; H83 12.68 6.36 19.06; C84 11.01 1.80 19.19; C85 11.08 2.93 18.17; N86 11.32 4.24 18.76; C87 10.30 4.76 19.66; C88 8.92 4.88 19.03; H89 11.94 1.75 19.77; H90 10.18 1.94 19.89; H91 10.86 0.84 18.69; H92 11.88 2.72 17.46; H93 10.15 2.95 17.58; H94 10.23 4.14 20.56; H95 10.63 5.75 19.99; H96 8.50 3.90 18.77; H97 8.95 5.49 18.13; H98 8.23 5.35 19.74; C99 16.13 2.66 18.74; C100 15.46 4.02 18.59; N101 14.14 4.09 19.22; C102 14.09 3.78 20.65; C103 14.94 4.70 21.52; H104 15.47 1.86 18.42; H105 16.43 2.46 19.77; H106 17.04 2.63 18.13; H107 16.13 4.80 18.97; H108 15.31 4.23 17.53; H109 13.05 3.85 20.96; H110 14.39 2.74 20.81; H111 16.00 4.61 21.28; H112 14.66 5.74 21.37; H113 14.82 4.45 22.57", "the saddle": "Ge45 9.68 4.30 13.85; Ge46 12.28 6.94 13.94; Ge50 8.85 7.73 15.13; Si53 10.57 5.98 15.34; H77 10.18 4.73 17.48; Si81 12.27 5.63 17.71; H82 13.06 5.05 16.60; H83 11.60 6.93 17.94; C84 12.11 2.23 18.63; C85 11.16 2.96 17.71; N86 10.88 4.38 18.14; C87 10.37 4.53 19.53; C88 9.10 3.73 19.79; H89 13.05 2.76 18.73; H90 11.69 2.09 19.63; H91 12.31 1.25 18.21; H92 11.56 3.03 16.70; H93 10.20 2.45 17.64; H94 11.18 4.25 20.21; H95 10.18 5.60 19.66; H96 9.28 2.66 19.74; H97 8.33 3.98 19.06; H98 8.72 3.97 20.78; C99 15.13 4.14 20.10; C100 14.71 4.95 18.87; N101 13.41 5.60 19.01; C102 13.28 6.51 20.14; C103 14.29 7.66 20.13; H104 14.36 3.43 20.39; H105 15.33 4.79 20.95; H106 16.04 3.59 19.88; H107 15.49 5.68 18.64; H108 14.66 4.29 18.00; H109 12.27 6.94 20.12; H110 13.36 5.96 21.08; H111 15.32 7.30 20.23; H112 14.22 8.22 19.20; H113 14.09 8.34 20.97", "the path's end": "Ge45 9.66 4.27 13.89; Ge46 12.32 6.95 13.95; Ge50 8.81 7.77 15.13; Si53 10.55 6.04 15.28; H77 9.36 3.78 17.55; Si81 11.16 5.46 17.56; H82 12.30 4.57 17.09; H83 9.87 6.04 18.13; C84 11.99 1.99 18.57; C85 10.87 2.44 17.65; N86 10.22 3.70 18.10; C87 9.81 3.71 19.53; C88 8.82 2.62 19.88; H89 12.73 2.79 18.70; H90 11.63 1.68 19.55; H91 12.50 1.14 18.11; H92 11.26 2.63 16.65; H93 10.11 1.66 17.57; H94 10.72 3.65 20.13; H95 9.38 4.70 19.70; H96 9.25 1.62 19.78; H97 7.93 2.68 19.25; H98 8.50 2.74 20.92; C99 14.25 5.65 19.66; C100 13.62 6.41 18.50; N101 12.17 6.45 18.56; C102 11.63 7.49 19.43; C103 11.46 8.84 18.74; H104 13.94 4.61 19.64; H105 13.96 6.07 20.62; H106 15.35 5.68 19.60; H107 14.02 7.44 18.47; H108 13.93 5.95 17.55; H109 10.66 7.16 19.81; H110 12.29 7.60 20.30; H111 12.40 9.21 18.34; H112 10.76 8.74 17.90; H113 11.06 9.59 19.43"}, "notes_on_the_results": {"doubts": ["Si53–H77 parted between the path's start and intermediate 1, where no saddle was located, so the saddles given are those of other parts of the step.", "Intermediate 1 lies 0.79 eV above the path's start. No path up to it was converged, so a higher saddle may lie there.", "Another proposed path, which might be lower, came to nothing in DFT. The path has a hump, at which no saddle was found.", "At the path's end what is to leave is still bonded to an overfull atom (Si81–N86). No sound way on from there was found, so a higher saddle may follow."]}, "run_times": ["search for the step's paths with the learned potential PET-MAD and D3(BJ) (113 atoms): 5,593 s on 16 vCPUs (AMD EPYC).", "first guesses at the step's saddles with the learned potential PET-MAD and D3(BJ) (113 atoms): 424 s on 16 vCPUs (AMD EPYC).", "searches for saddles and their ends with a learned potential, and not DFT, 3 runs (113 atoms): 23 to 93 s each on one shared H100.", "turning groups about their bonds, with no energies: 3 s on 4 vCPUs (AMD EPYC).", "relaxations with a learned potential, and not DFT, 2 runs (97 to 113 atoms): 20 to 54 s each on one shared H100.", "checks of the proposed structures with the learned potential PET-MAD and D3(BJ), 2 runs (113 atoms): 51 to 268 s each on 8 vCPUs (AMD EPYC, Intel Xeon).", "r²SCAN+rVV10 relaxation in our DFT code, with the learned potential PET-MAD choosing the steps, 10 runs (80 to 113 atoms): 56 to 330 s each on 16 vCPUs (AMD EPYC, Intel Xeon).", "r²SCAN+rVV10 single point in our DFT code, with a search for lower electronic states, 14 runs (80 to 113 atoms): 73 to 502 s each on 16 vCPUs (AMD EPYC, Intel Xeon).", "r²SCAN+rVV10 relaxation of a molecule in our DFT code, with the learned potential PET-MAD choosing the steps (33 atoms): 35 s on 16 vCPUs (AMD EPYC).", "r²SCAN+rVV10 single point of a molecule in our DFT code, with a search for lower electronic states (33 atoms): 39 s on 16 vCPUs (AMD EPYC).", "r²SCAN+rVV10 search for saddles and their ends in our DFT code, with the learned potential PET-MAD choosing the steps, 2 runs (113 atoms): 1,453 to 7,807 s each on 16 vCPUs (AMD EPYC).", "search for the lowest product with the learned potential PET-MAD and D3(BJ) (113 atoms): 685 s on 16 vCPUs (AMD EPYC).", "r²SCAN+rVV10 relaxation of a molecule in our DFT code, with the learned potential PET-MAD choosing the steps, 2 runs (16 atoms): 22 to 67 s each on 8 vCPUs (AMD EPYC, Intel Xeon).", "r²SCAN+rVV10 single point of a molecule in our DFT code, with a search for lower electronic states, 2 runs (16 atoms): 43 to 73 s each on 8 vCPUs (AMD EPYC, Intel Xeon).", "rev-vdW-DF2 single point of a molecule in our DFT code, with a search for lower electronic states (33 atoms): 30 s on 16 vCPUs (AMD EPYC).", "RPBE single point of a molecule in our DFT code, with a search for lower electronic states (33 atoms): 17 s on 16 vCPUs (AMD EPYC).", "HSE06-D3(BJ) single point of a molecule in our DFT code, with a search for lower electronic states (33 atoms): 14 s on one H200.", "ωB97M-V single point of a molecule in our DFT code, with a search for lower electronic states (33 atoms): 18 s on one H200.", "rev-vdW-DF2 single point of a molecule in our DFT code, with a search for lower electronic states (16 atoms): 31 s on 8 vCPUs (AMD EPYC).", "RPBE single point of a molecule in our DFT code, with a search for lower electronic states (16 atoms): 19 s on 8 vCPUs (AMD EPYC).", "HSE06-D3(BJ) single point of a molecule in our DFT code, with a search for lower electronic states (16 atoms): 89 s on 8 vCPUs (Intel Xeon).", "ωB97M-V single point of a molecule in our DFT code, with a search for lower electronic states (16 atoms): 186 s on 8 vCPUs (Intel Xeon).", "rev-vdW-DF2 single point in our DFT code, with a search for lower electronic states (80 atoms): 46 s on 16 vCPUs (AMD EPYC).", "RPBE single point in our DFT code, with a search for lower electronic states (80 atoms): 44 s on 16 vCPUs (AMD EPYC).", "HSE06-D3(BJ) single point in our DFT code, with a search for lower electronic states (80 atoms): 22 s on one H200.", "ωB97M-V single point in our DFT code, with a search for lower electronic states (80 atoms): 53 s on one H200.", "rev-vdW-DF2 single points on 4 structures in our DFT code, with a search for lower electronic states (113 atoms): 260 s on 16 vCPUs (AMD EPYC).", "RPBE single points on 4 structures in our DFT code, with a search for lower electronic states (113 atoms): 469 s on 16 vCPUs (Intel Xeon Platinum 8488C).", "HSE06-D3(BJ) single points on 4 structures in our DFT code, with a search for lower electronic states (113 atoms): 83 s on one H100.", "ωB97M-V single points on 4 structures in our DFT code, with a search for lower electronic states (113 atoms): 210 s on one H100.", "r²SCAN+rVV10 force constants by finite differences in our DFT code, 6 runs (33 to 113 atoms): 297 to 2,605 s each on 16 vCPUs (AMD EPYC, Intel Xeon, Intel Xeon 6975P-C).", "r²SCAN+rVV10 force constants by finite differences in our DFT code (16 atoms): 545 s on 8 vCPUs (Intel Xeon)."]}